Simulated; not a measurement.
{"formula": "C10H12IN3O", "space_group": "P-1", "property": "band gap", "method": {"name": "HSE06, without phonons or spin–orbit coupling, but for the values that name the coupling", "program": "dft", "known_error": ""}, "notes": ["The change that spin–orbit coupling makes to the gap is from HSE06 made self-consistent with it.", "Coordinates of k are in the reciprocal axes of the conventional cell."], "structure": {"cell": {"a": 7.206, "b": 8.804, "c": 9.414, "alpha": 104.17, "beta": 106.82, "gamma": 92.13}, "sites": [["C", "2i", 0.101, 0.331, 0.2933], ["C", "2i", 0.1201, 0.215, 0.1692], ["C", "2i", 0.1337, 0.2995, 0.4346], ["C", "2i", 0.1714, 0.0712, 0.1929], ["C", "2i", 0.1827, 0.1494, 0.4462], ["C", "2i", 0.271, 0.9837, 0.6263], ["C", "2i", 0.3031, 0.9738, 0.7782], ["C", "2i", 0.3616, 0.8384, 0.8157], ["C", "2i", 0.3599, 0.725, 0.5582], ["C", "2i", 0.3906, 0.7106, 0.7042], ["H", "2i", -0.0069, 0.3365, 0.8272], ["H", "2i", 0.0601, 0.4446, 0.278], ["H", "2i", 0.0965, 0.2375, 0.0577], ["H", "2i", 0.1214, 0.3856, 0.5349], ["H", "2i", 0.1902, 0.9763, 0.1015], ["H", "2i", 0.1896, 0.2025, 0.674], ["H", "2i", 0.2074, 0.4158, 0.8948], ["H", "2i", 0.2772, 0.8725, 0.4117], ["H", "2i", 0.2793, 0.0746, 0.8608], ["H", "2i", 0.384, 0.8276, 0.9317], ["H", "2i", 0.379, 0.6357, 0.4631], ["H", "2i", 0.4388, 0.6039, 0.7337], ["O", "2i", 0.1198, 0.3348, 0.8085], ["N", "2i", 0.2019, 0.0376, 0.3284], ["N", "2i", 0.2106, 0.1149, 0.5862], ["N", "2i", 0.301, 0.8589, 0.522], ["I", "2i", 0.3405, 0.6443, 0.142]], "relaxed_in": "r²SCAN+rVV10", "starting_structure": "a measured one from the Crystallography Open Database"}, "values": {"band_gap_eV": 3.34, "gap_type": "indirect, but nearly direct", "valence_top_at": "Γ", "conduction_bottom_at": "zone-boundary point k = (0, 0.5, −0.5)", "least_direct_gap_eV": 3.36, "least_direct_gap_at": "zone-boundary point k = (0, 0.5, −0.5)", "band_gap_with_spin_orbit_eV": 3.11, "least_direct_gap_with_spin_orbit_eV": 3.13}, "ground_state": {"method": "r²SCAN+rVV10", "program": "dft", "energy_above_hull_meV_per_atom": 166, "band_gap_eV": 2.6, "band_gap_with_spin_orbit_eV": 2.39, "magnetic_order": "none"}, "run_times": {"this_property": ["HSE06 single point with band energies (54 atoms, 16 k-points, bands at 4 k-points): 35 s on 32 vCPUs (Intel Xeon).", "HSE06 single point with band energies (54 atoms, 8 k-points, bands at 1 k-point): 35 s on 16 vCPUs (Intel Xeon).", "HSE06+SOC single point with band energies (54 atoms, 8 k-points, bands at 1 k-point): 2.2 min on 32 vCPUs (Intel Xeon).", "Together these used 98 vCPU-minutes."]}}